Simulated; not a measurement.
{"formula": "GeSi7", "space_group": "P-43m", "property": "electric field gradients and quadrupole couplings", "method": {"name": "r²SCAN", "program": "dft", "known_error": "In our tests on 74 crystals, 83 quadrupole couplings of various elements lay typically 10% from the measured ones, and within 25% four times in five, though small ones can be far off."}, "notes": ["The gradients are for atoms at rest. Vzz is the tensor's principal value of largest size. A site's number counts its element's sites in the structure's order."], "structure": {"cell": {"a": 5.469}, "sites": [["Ge", "1a", 0, 0, 0], ["Si", "3c", 0, 0.5, 0.5], ["Si", "4e", 0.2524, 0.2524, 0.2524]], "relaxed_in": "r²SCAN", "starting_structure": "a calculated one from the Materials Project"}, "values": {"sites": {"Ge": {"Vzz_1e21_V_per_m2": 0.0}, "Si1": {"Vzz_1e21_V_per_m2": -0.05, "asymmetry": 0.0, "Vzz_axis": "along ⟨100⟩"}, "Si2": {"Vzz_1e21_V_per_m2": 0.67, "asymmetry": 0.0, "Vzz_axis": "along ⟨111⟩ (towards a neighbouring Ge)"}}}, "ground_state": {"method": "r²SCAN", "program": "dft", "energy_above_hull_meV_per_atom": 4, "magnetic_order": "none"}, "notes_on_the_results": {"notes": ["By Löwdin's projections, Si1's p orbital along the axis of Vzz holds 0.94 electrons, and the two across it 0.93 each on average; Si2's p orbital along the axis of Vzz holds 0.91 electrons, and the two across it 0.93 each on average. These counts move charge from anions to cations, so they compare only between sites with like neighbours, and to about 0.03 electron. So small an imbalance says little about the gradient.", "The remaining notes are on the crystal's structure and ground state.", "At its size, the gap in r²SCAN is typically 20 to 40% too narrow, by our tests, and can be under half the real one."]}, "run_times": {"this_property": ["r²SCAN single point with electric field gradients (8 atoms, 256 k-points): 2 s on 4 vCPUs (AMD EPYC).", "r²SCAN single point (8 atoms, 256 k-points): 7 s on 4 vCPUs (AMD EPYC).", "Together these used 36 vCPU-seconds."]}}